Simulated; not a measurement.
{"formula": "Rh4Ir3Cu", "space_group": "C2/m", "property": "orbital make-up of the electronic states", "method": {"name": "r²SCAN, with Löwdin's projections of the states", "program": "our DFT code", "known_error": "In our tests on 61 crystals, our DFT code and VASP agreed within 0.05 eV on a centre and 1 point on a share nine times in ten, but another choice of orbitals often changes a share by 10 to 60% of itself, and typically moves a centre by 0.1 eV, or by 0.3 for an early metal's d and 0.7 for a metal's p."}, "notes": ["Our DFT code projects the states on free atoms' orbitals, made orthogonal by Löwdin's method, and our own script averages over energy, so counts and shares are approximate.", "A shell's centre is the mean energy of the middle 80% of its filled states, over all its element's atoms, and its marks are the means around their 10% and 90% points. Its count includes its share of the bonds, so a formally empty shell has one too.", "Energies are from the Fermi level, and states are counted down to −12 eV. A shell may have gaps between its marks, so its centre is a mean and needn't be a level. Weight in a distant band can pull a mark far out, and the centre too.", "Densities of states are of both spins, and are converged to about 5%, except beside narrow peaks and in dips. Those at the Fermi level are averaged over about 0.1 eV, so beside a steep edge they take in its tail.", "The rest of the states lies in shells that aren't named, such as most elements' outer s, or in no orbital, as between the atoms. Most metals' empty p shells aren't projected on, so their neighbours' counts and shares take in part of that weight.", "These states are calculated without spin–orbit coupling, which would split Ir 5d."], "values": {"filled_shells": {"Rh 4d": {"electrons_per_atom": 8.2, "centre_eV": -3.17, "lower_mark_eV": -5.9, "upper_mark_eV": -0.7}, "Ir 5d": {"electrons_per_atom": 7.8, "centre_eV": -3.7, "lower_mark_eV": -6.2, "upper_mark_eV": -0.8}, "Cu 3d": {"electrons_per_atom": 9.7, "centre_eV": -2.75, "lower_mark_eV": -4.5, "upper_mark_eV": -1.2}}, "states_at_the_fermi_level_per_eV_per_atom": 0.76, "mean_states_per_eV_per_atom_in_ranges_from_the_fermi_level": {"−1.5 to 0 eV": 1.17, "−0.3 to 0 eV": 0.87, "0 to 0.3 eV": 0.8, "0 to 1.5 eV": 0.94}, "shares_at_the_fermi_level_percent": {"Rh 4d": 49, "Ir 5d": 39, "Cu 3d": 5, "the rest": 7}, "states_at_the_fermi_level_per_eV_per_atom_of_its_element": {"Rh 4d": 0.75, "Ir 5d": 0.79, "Cu 3d": 0.28}}, "structure": {"cell": {"a": 8.484, "b": 3.793, "c": 7.614, "beta": 116.83}, "sites": [["Rh", "4i", 0.2451, 0, 0.8699], ["Rh", "4i", 0.2537, 0, 0.379], ["Ir", "2a", 0, 0, 0], ["Ir", "4i", 0.4977, 0, 0.7537], ["Cu", "2c", 0, 0, 0.5]], "relaxed_in": "r²SCAN", "starting_structure": "a calculated one from the Alexandria database"}, "ground_state": {"method": "r²SCAN", "program": "our DFT code", "energy_above_hull_meV_per_atom": 13, "magnetic_order": "none"}, "notes_on_the_results": {"notes": ["Within 1.5 eV of the Fermi level the density of states, per eV and atom and averaged over about 0.1 eV, is highest (1.45) at +0.60 eV. Within 1.5 eV of the Fermi level it is lowest (0.28) at the upper end of that range."]}, "run_times": {"this_property": ["Our DFT code, r²SCAN single point with density of states (8 atoms, 11×11×11 k-mesh, 19×19×19 k-mesh for the density of states): 85 s on 16 vCPUs (AMD EPYC)."]}}